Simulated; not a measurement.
{"material": "amorphous Y₀.₈Si₀.₂O₁.₆ on monolayer WS₂", "family": "amorphous insulators on monolayer channels", "design": {"channel": "WS2", "host": "Y", "guest": "Si", "share": 0.2, "nitrogen": 0}, "what": "one periodic stack of amorphous Y₀.₈Si₀.₂O₁.₆ and monolayer WS₂, with two interfaces", "formula": "W12Y36H8O76S24Si9", "method": "A stack is periodic, with one perfect trigonal prismatic sheet of 12 formula units between the two faces of a film of the insulator. The film was melted and quenched alone by the learned potential PET-MAD, with every mass set to 25 u, and four hydrogens on each face, which extra anions balance (two H₂O in an oxide). Restraints kept it within 21 Å, the anions apart, and each hydrogen on an anion near its face. That potential, with D3's dispersion, laid the sheet on the film and set the stack's height. Then r²SCAN+rVV10 relaxed its atoms for up to about eight steps at Γ, and r²SCAN at one other k-point lined up the sheet and the film's middle by the potentials at their atoms. The insulator's edges are medians over 6 cells of the glass alone, which PET-MAD quenched and r²SCAN relaxed. They are from PBE0 with 1/ε∞ of exact exchange, in one snapshot of PET-MAD's zero-point and 300 K vibrations. The sheet is cut from the 2H crystal, as r²SCAN+rVV10 relaxes that. Its edges are the free sheet's in HSE06, each moved as spin–orbit coupling moves r²SCAN's. The code is our DFT code, but for the crystal, the spin–orbit shifts and the glass's ε∞, which are VASP's.", "check_against_measurements": {"summary": "This method failed its check, against 20 barriers for holes by photoemission on MoS₂ and WS₂ of one or more layers. A change of insulator was 1.31 eV off (root mean square), where 0.5 was allowed and predicting no change gives 1.28. The values were 1.0 eV off, and the worst, one each of TiO₂ and ZnO, 2.5 eV. Three changes of channel on silica were 0.95 eV off, against 0.57. Six conduction edges by internal photoemission were from 0.4 eV too low to 1.4 eV too high. These figures are from before hydrogen was tethered to the anions in the melt. The channel's gap, which the barrier for electrons subtracts, is unchecked, as are the density, the permittivity and the bonds.", "properties": {}}, "caveats": ["The barriers rest on the dipoles of the film's faces, which the potential and the assumed amount of hydrogen set, and the standard errors leave that out. The potential feels no long-range field, and nothing keeps a film unpolarised. So a stack's barriers are for the film's middle, between faces whose own can differ by 2 eV. An insulator that is grown on a sheet may meet it quite differently, and its screening of the sheet's gap isn't included.", "A stack has a gap if r²SCAN gives it over 0.3 eV at its one k-point. The others are averaged in, and the mean is unsound if they are the majority.", "By our own rule, a cell is partly crystallised if its cations' strongest Bragg peak is over half a perfect crystal's. Glassy ones have 0.15 to 0.4 of it, and some lie between.", "The hybrid's gaps of these glasses can miss those of real films by about 2 eV either way. Silica's is 9.9 eV against a measured 8.9 (Afanas'ev and Stesmans, 2000).", "The quick quench leaves defects in some films, such as molecules of water, or silicon with under four anions."], "against_photoemission": "This very pair wasn't compared. In the check's Y₂O₃ on monolayer WS₂, the barrier for holes is 1.40 eV below one group's measured value. This design may miss by another amount.", "this_stack": {"electron_barrier_ev": 2.997, "hole_barrier_ev": 1.183, "r2scan_gap_at_one_k_point_ev": 1.998}, "mean_of_all_stacks": {"electron_barrier_ev": 3.107, "hole_barrier_ev": 1.074, "percent_with_a_gap": 100.0}, "partly_crystallised": false, "strongest_bragg_peak_of_the_cations": 0.294, "closest_pair_across_without_hydrogen": {"atoms": "S–O", "angstrom": 2.68}, "hydrogens_on_no_anion": 0, "quench_ps": 14.7, "structure_from_learned_potential": {"lattice_angstrom": [[10.97, 0.0, 0.0], [-5.485, 9.5, 0.0], [0.0, 0.0, 24.209]], "sites_fractional": [["W", 0.1808, 0.6647, 0.0753], ["S", 0.8487, 0.3334, 0.0104], ["S", 0.8469, 0.3307, 0.1392], ["W", 0.3469, 0.998, 0.0729], ["S", 0.0151, 0.6649, 0.0112], ["S", 0.0143, 0.6657, 0.1397], ["W", 0.1818, 0.1656, 0.0732], ["S", 0.8457, 0.8307, 0.0103], ["S", 0.8485, 0.8331, 0.1394], ["W", 0.3476, 0.497, 0.0746], ["S", 0.0136, 0.1658, 0.0094], ["S", 0.014, 0.1649, 0.1373], ["W", 0.5153, 0.8316, 0.0747], ["S", 0.1815, 0.499, 0.0101], ["S", 0.1806, 0.4974, 0.1392], ["W", 0.5137, 0.3315, 0.073], ["S", 0.1796, 0.997, 0.0088], ["S", 0.1819, 0.0, 0.1382], ["W", 0.6811, 0.6642, 0.0759], ["S", 0.3476, 0.3322, 0.0085], ["S", 0.3487, 0.3311, 0.1375], ["W", 0.8463, 0.9981, 0.0741], ["S", 0.515, 0.663, 0.0115], ["S", 0.5132, 0.6644, 0.1398], ["W", 0.6807, 0.1648, 0.074], ["S", 0.3472, 0.8287, 0.0102], ["S", 0.3492, 0.8343, 0.1387], ["W", 0.8477, 0.4986, 0.0752], ["S", 0.5149, 0.1643, 0.0086], ["S", 0.512, 0.1643, 0.1372], ["W", 0.0142, 0.8315, 0.0747], ["S", 0.6823, 0.4997, 0.0097], ["S", 0.679, 0.4956, 0.1396], ["W", 0.014, 0.3322, 0.0745], ["S", 0.6796, 0.9977, 0.0096], ["S", 0.681, 0.9996, 0.1391], ["Y", 0.0311, 0.6996, 0.8152], ["Si", 0.3189, 0.1844, 0.4818], ["O", 0.4285, 0.9354, 0.8847], ["O", 0.0831, 0.9846, 0.6499], ["Y", 0.0545, 0.0812, 0.3275], ["O", 0.3521, 0.2532, 0.8051], ["Y", 0.9414, 0.7773, 0.69], ["O", 0.9339, 0.871, 0.3722], ["O", 0.6935, 0.4532, 0.5026], ["O", 0.4456, 0.1487, 0.4909], ["O", 0.0042, 0.6952, 0.616], ["O", 0.3465, 0.9042, 0.656], ["O", 0.2586, 0.4998, 0.2703], ["O", 0.4096, 0.8245, 0.4262], ["O", 0.905, 0.3349, 0.7979], ["Y", 0.3104, 0.4173, 0.7718], ["O", 0.8084, 0.981, 0.6059], ["Y", 0.6763, 0.677, 0.8939], ["O", 0.4521, 0.3933, 0.2795], ["Y", 0.4282, 0.3786, 0.3813], ["O", 0.8293, 0.6506, 0.7742], ["O", 0.1497, 0.5982, 0.3642], ["Y", 0.6893, 0.2108, 0.7453], ["O", 0.1959, 0.2337, 0.2385], ["O", 0.2638, 0.7895, 0.8017], ["O", 0.5114, 0.7655, 0.6787], ["O", 0.062, 0.6791, 0.7227], ["Si", 0.4345, 0.0729, 0.671], ["Y", 0.9751, 0.1, 0.6708], ["O", 0.2093, 0.6049, 0.6325], ["Si", 0.5014, 0.3289, 0.8381], ["O", 0.8947, 0.2632, 0.6978], ["O", 0.7567, 0.7221, 0.6357], ["O", 0.1356, 0.4757, 0.7332], ["O", 0.8955, 0.7019, 0.8939], ["O", 0.3471, 0.5191, 0.5673], ["O", 0.3747, 0.7731, 0.5495], ["O", 0.4576, 0.5891, 0.3654], ["Y", 0.3619, 0.0065, 0.2561], ["O", 0.7605, 0.4468, 0.7005], ["Si", 0.8537, 0.1475, 0.4327], ["O", 0.8579, 0.2833, 0.4629], ["O", 0.8686, 0.9233, 0.7304], ["Si", 0.2619, 0.6082, 0.5693], ["O", 0.9447, 0.6054, 0.4412], ["Si", 0.7789, 0.8257, 0.5832], ["O", 0.6359, 0.8474, 0.3012], ["O", 0.0586, 0.247, 0.6014], ["Y", 0.5546, 0.5502, 0.5123], ["O", 0.4401, 0.1002, 0.7364], ["O", 0.5846, 0.5534, 0.7332], ["O", 0.4139, 0.6544, 0.7821], ["O", 0.673, 0.5165, 0.3697], ["O", 0.3835, 0.1414, 0.6228], ["O", 0.8221, 0.3394, 0.3363], ["O", 0.3841, 0.3549, 0.475], ["Y", 0.2748, 0.2872, 0.6003], ["O", 0.2286, 0.7629, 0.2648], ["Y", 0.9797, 0.4999, 0.6585], ["Y", 0.6026, 0.27, 0.5667], ["O", 0.6349, 0.3732, 0.7922], ["Y", 0.7008, 0.0978, 0.3091], ["O", 0.2239, 0.3075, 0.3379], ["Y", 0.6592, 0.3841, 0.2929], ["O", 0.6148, 0.761, 0.5612], ["Y", 0.1821, 0.6893, 0.4524], ["Y", 0.5473, 0.9109, 0.6104], ["Y", 0.403, 0.0256, 0.4034], ["O", 0.5324, 0.2451, 0.3705], ["O", 0.0625, 0.2163, 0.7595], ["O", 0.1104, 0.927, 0.8211], ["Y", 0.0582, 0.7592, 0.333], ["Y", 0.5943, 0.8876, 0.479], ["Y", 0.3278, 0.6745, 0.8621], ["O", 0.1792, 0.8612, 0.4048], ["O", 0.1751, 0.9774, 0.2969], ["O", 0.9178, 0.114, 0.8772], ["Si", 0.2967, 0.3764, 0.277], ["O", 0.3249, 0.3865, 0.6799], ["Y", 0.8784, 0.2067, 0.5509], ["Y", 0.9859, 0.3338, 0.882], ["O", 0.5313, 0.4763, 0.8635], ["Y", 0.5148, 0.5717, 0.6479], ["O", 0.6004, 0.1247, 0.6561], ["Y", 0.1872, 0.9141, 0.5911], ["O", 0.0792, 0.5872, 0.8876], ["O", 0.7547, 0.8462, 0.8358], ["O", 0.2418, 0.1194, 0.4226], ["O", 0.2, 0.1069, 0.5298], ["O", 0.6469, 0.0091, 0.7831], ["O", 0.7439, 0.2159, 0.8978], ["Y", 0.9184, 0.599, 0.535], ["Y", 0.0342, 0.9125, 0.4601], ["Y", 0.2869, 0.7107, 0.7186], ["O", 0.5203, 0.4195, 0.5881], ["O", 0.2012, 0.4397, 0.8492], ["Y", 0.7605, 0.4045, 0.421], ["Y", 0.9706, 0.0119, 0.8134], ["Si", 0.0047, 0.3267, 0.7506], ["O", 0.121, 0.8119, 0.512], ["O", 0.6434, 0.729, 0.4521], ["Y", 0.6909, 0.7207, 0.368], ["O", 0.9233, 0.1587, 0.2867], ["O", 0.5372, 0.7621, 0.902], ["Si", 0.7015, 0.508, 0.7485], ["Y", 0.6393, 0.8058, 0.7561], ["Y", 0.3388, 0.0218, 0.8194], ["O", 0.4489, 0.9525, 0.3235], ["O", 0.6396, 0.071, 0.5439], ["O", 0.9883, 0.1993, 0.3931], ["O", 0.4987, 0.2049, 0.8734], ["O", 0.1251, 0.5493, 0.528], ["O", 0.875, 0.8066, 0.5367], ["O", 0.8388, 0.3827, 0.5832], ["Y", 0.0415, 0.3752, 0.3322], ["Y", 0.3714, 0.7126, 0.3323], ["O", 0.5896, 0.1781, 0.2558], ["O", 0.6993, 0.0519, 0.4022], ["Y", 0.6749, 0.9924, 0.8734], ["O", 0.8555, 0.0473, 0.4822], ["O", 0.8586, 0.6118, 0.2762], ["H", 0.6508, 0.8241, 0.2643], ["H", 0.1939, 0.6902, 0.2371], ["H", 0.1122, 0.2296, 0.223], ["H", 0.8805, 0.6386, 0.238], ["H", 0.6637, 0.2319, 0.894], ["H", 0.9619, 0.776, 0.9174], ["H", 0.0387, 0.6167, 0.9165], ["H", 0.4399, 0.9897, 0.9175]]}, "structure_after_r2scan": {"lattice_angstrom": [[10.97, 0.0, 0.0], [-5.485, 9.5, 0.0], [0.0, 0.0, 24.209]], "sites_fractional": [["W", 0.1623, 0.6108, 0.0763], ["S", 0.8314, 0.28, 0.0131], ["S", 0.829, 0.277, 0.1427], ["W", 0.3285, 0.9432, 0.0746], ["S", 0.9944, 0.6109, 0.0131], ["S", 0.9971, 0.6124, 0.1422], ["W", 0.1629, 0.1111, 0.076], ["S", 0.8271, 0.7782, 0.0127], ["S", 0.8286, 0.7783, 0.142], ["W", 0.3294, 0.4436, 0.0765], ["S", 0.9957, 0.1115, 0.0119], ["S", 0.9962, 0.1095, 0.1414], ["W", 0.496, 0.7771, 0.0758], ["S", 0.1613, 0.4429, 0.0115], ["S", 0.1631, 0.4454, 0.1411], ["W", 0.4963, 0.2774, 0.0754], ["S", 0.1606, 0.9434, 0.0107], ["S", 0.1647, 0.9455, 0.1409], ["W", 0.6614, 0.6105, 0.0773], ["S", 0.3294, 0.2778, 0.0106], ["S", 0.3316, 0.2765, 0.1399], ["W", 0.8289, 0.9454, 0.0769], ["S", 0.4958, 0.6098, 0.0116], ["S", 0.4947, 0.6111, 0.1417], ["W", 0.6629, 0.1117, 0.0769], ["S", 0.3287, 0.775, 0.0104], ["S", 0.33, 0.7784, 0.1402], ["W", 0.8295, 0.4446, 0.0779], ["S", 0.4976, 0.1113, 0.0107], ["S", 0.4921, 0.1084, 0.14], ["W", 0.9954, 0.7782, 0.077], ["S", 0.6647, 0.446, 0.0117], ["S", 0.6608, 0.4428, 0.1422], ["W", 0.996, 0.2773, 0.0776], ["S", 0.6631, 0.9461, 0.0115], ["S", 0.6614, 0.9442, 0.1416], ["Y", 0.0385, 0.6984, 0.8174], ["Si", 0.3145, 0.2017, 0.4786], ["O", 0.4443, 0.9372, 0.8853], ["O", 0.0872, 0.9967, 0.6492], ["Y", 0.0454, 0.0953, 0.3331], ["O", 0.3319, 0.2374, 0.803], ["Y", 0.9472, 0.7894, 0.6887], ["O", 0.9365, 0.8844, 0.3757], ["O", 0.7091, 0.4768, 0.5025], ["O", 0.4501, 0.1758, 0.4813], ["O", 0.0134, 0.7115, 0.6159], ["O", 0.3524, 0.9157, 0.6522], ["O", 0.2614, 0.5325, 0.2701], ["O", 0.4225, 0.8335, 0.4238], ["O", 0.9115, 0.348, 0.7979], ["Y", 0.3156, 0.4254, 0.7723], ["O", 0.8123, 0.9987, 0.6048], ["Y", 0.6975, 0.6724, 0.8751], ["O", 0.4449, 0.4135, 0.2724], ["Y", 0.4095, 0.3803, 0.3776], ["O", 0.8141, 0.6293, 0.7957], ["O", 0.1526, 0.6154, 0.3662], ["Y", 0.6927, 0.2145, 0.746], ["O", 0.1849, 0.276, 0.2283], ["O", 0.2708, 0.7901, 0.8032], ["O", 0.5196, 0.782, 0.6767], ["O", 0.0671, 0.6958, 0.7247], ["Si", 0.4415, 0.0828, 0.6705], ["Y", 0.9799, 0.1123, 0.6704], ["O", 0.2163, 0.6198, 0.6314], ["Si", 0.4873, 0.3211, 0.8313], ["O", 0.8984, 0.2749, 0.6976], ["O", 0.7661, 0.7415, 0.6331], ["O", 0.1401, 0.4892, 0.7321], ["O", 0.9092, 0.7048, 0.9009], ["O", 0.3537, 0.5332, 0.5668], ["O", 0.3816, 0.7846, 0.5462], ["O", 0.4622, 0.6004, 0.361], ["Y", 0.3757, 0.0572, 0.2721], ["O", 0.7849, 0.4804, 0.7026], ["Si", 0.8442, 0.1768, 0.4332], ["O", 0.8634, 0.315, 0.4664], ["O", 0.8821, 0.9345, 0.7299], ["Si", 0.2681, 0.6219, 0.5682], ["O", 0.9578, 0.6537, 0.4377], ["Si", 0.7881, 0.8454, 0.5814], ["O", 0.6724, 0.8784, 0.3065], ["O", 0.0656, 0.2611, 0.6015], ["Y", 0.5612, 0.5632, 0.5091], ["O", 0.4392, 0.0943, 0.7367], ["O", 0.6163, 0.5891, 0.7296], ["O", 0.4252, 0.6648, 0.7801], ["O", 0.6478, 0.4956, 0.3745], ["O", 0.3937, 0.1576, 0.6236], ["O", 0.819, 0.3623, 0.3363], ["O", 0.3837, 0.3734, 0.472], ["Y", 0.2834, 0.3046, 0.6003], ["O", 0.231, 0.7995, 0.2697], ["Y", 0.9869, 0.5142, 0.6598], ["Y", 0.6105, 0.2877, 0.5634], ["O", 0.6117, 0.3619, 0.7813], ["Y", 0.7118, 0.1198, 0.3073], ["O", 0.214, 0.3262, 0.3317], ["Y", 0.65, 0.3961, 0.292], ["O", 0.6249, 0.778, 0.5577], ["Y", 0.2011, 0.7151, 0.4528], ["Y", 0.5516, 0.9248, 0.6079], ["Y", 0.4352, 0.0452, 0.4045], ["O", 0.4713, 0.2187, 0.3455], ["O", 0.0693, 0.2302, 0.7579], ["O", 0.1129, 0.9232, 0.8236], ["Y", 0.0658, 0.7881, 0.3358], ["Y", 0.6059, 0.8989, 0.4776], ["Y", 0.3444, 0.6807, 0.862], ["O", 0.2081, 0.8926, 0.4034], ["O", 0.1602, 0.0009, 0.2973], ["O", 0.9336, 0.1242, 0.8775], ["Si", 0.2919, 0.402, 0.2716], ["O", 0.3402, 0.4055, 0.6805], ["Y", 0.883, 0.2232, 0.5526], ["Y", 0.9929, 0.3416, 0.8809], ["O", 0.516, 0.4739, 0.85], ["Y", 0.5262, 0.5888, 0.6463], ["O", 0.6084, 0.1361, 0.6574], ["Y", 0.1961, 0.9345, 0.5906], ["O", 0.0929, 0.5933, 0.8911], ["O", 0.7754, 0.8643, 0.8312], ["O", 0.218, 0.1395, 0.4229], ["O", 0.214, 0.1255, 0.5317], ["O", 0.6559, 0.0195, 0.7839], ["O", 0.7491, 0.2169, 0.8968], ["Y", 0.9346, 0.6167, 0.5367], ["Y", 0.0372, 0.9182, 0.4596], ["Y", 0.2959, 0.7233, 0.7179], ["O", 0.5274, 0.4348, 0.5857], ["O", 0.2067, 0.448, 0.8472], ["Y", 0.7897, 0.4481, 0.4215], ["Y", 0.9935, 0.0296, 0.8124], ["Si", 0.0101, 0.3397, 0.7499], ["O", 0.1347, 0.8283, 0.5124], ["O", 0.6536, 0.7415, 0.4484], ["Y", 0.6953, 0.7178, 0.3644], ["O", 0.9334, 0.1864, 0.2811], ["O", 0.5587, 0.7574, 0.8986], ["Si", 0.7067, 0.5173, 0.7508], ["Y", 0.6504, 0.823, 0.7525], ["Y", 0.3409, 0.016, 0.8199], ["O", 0.4711, 0.9693, 0.322], ["O", 0.64, 0.0892, 0.5431], ["O", 0.9684, 0.2214, 0.3889], ["O", 0.5005, 0.2099, 0.8696], ["O", 0.1306, 0.5654, 0.5268], ["O", 0.8912, 0.835, 0.5362], ["O", 0.8457, 0.3989, 0.5843], ["Y", 0.0434, 0.4011, 0.3287], ["Y", 0.3761, 0.7297, 0.3323], ["O", 0.6073, 0.2027, 0.252], ["O", 0.6849, 0.0915, 0.4053], ["Y", 0.6897, 0.9925, 0.8735], ["O", 0.8484, 0.0706, 0.4794], ["O", 0.8336, 0.6444, 0.289], ["H", 0.6925, 0.8626, 0.2692], ["H", 0.2032, 0.734, 0.2394], ["H", 0.0853, 0.2455, 0.2371], ["H", 0.8516, 0.6829, 0.252], ["H", 0.6694, 0.2324, 0.8915], ["H", 0.9734, 0.7878, 0.9212], ["H", 0.0497, 0.6249, 0.9182], ["H", 0.4591, 0.9984, 0.9164]]}, "definitions": "The barrier for holes is the channel's valence edge less the insulator's, and that for electrons is the insulator's conduction edge less the channel's. By our own rule, the glass's valence edge passes over one filled level for every 20 anions, which in oxides usually puts it 0.2 to 0.7 eV under the highest, and with nitrogen can put it further. Its conduction edge passes over up to as many empty levels that are spread over fewer than ten atoms.", "run_times": ["r²SCAN and HSE06 on the channel in our DFT code, 2 runs (3 to 12 atoms): 22 to 28 s each on 16 vCPUs (AMD EPYC, Intel Xeon).", "melt, quench and vibrations of the glass with PET-MAD, 6 runs (104 atoms): 2,905 to 3,006 s each on 4 vCPUs (AMD EPYC).", "r²SCAN relaxation of the glass in our DFT code, 6 runs (104 atoms): 149 to 583 s each on 16 vCPUs (AMD EPYC, Intel Xeon).", "levels of the glass in our DFT code, once with HSE06 and twice with dielectric-dependent PBE0, 6 runs (104 atoms): 224 to 432 s each on 16 vCPUs (AMD EPYC, Intel Xeon).", "melt and quench of the film with PET-MAD, 16 runs (129 atoms): 1,151 to 1,477 s each on 4 vCPUs (AMD EPYC, Intel Xeon).", "relaxation of the sheet on the film with PET-MAD and D3, 16 runs (165 atoms): 363 to 841 s each on 4 vCPUs (AMD EPYC).", "r²SCAN+rVV10 relaxation of the stack in our DFT code, 16 runs (165 atoms): 59 to 158 s each on 16 vCPUs (AMD EPYC, Intel Xeon)."]}